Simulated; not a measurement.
{"formula": "BaCaMgF6", "space_group": "P-31c", "property": "orbital make-up of the electronic states", "method": {"name": "r²SCAN, with Löwdin's projections of the states", "program": "our DFT code", "known_error": "In our tests on 61 crystals, our DFT code and VASP agreed within 0.05 eV on a centre and 1 point on a share nine times in ten, but another choice of orbitals often changes a share by 10 to 60% of itself, and typically moves a centre by 0.1 eV, or by 0.3 for an early metal's d and 0.7 for a metal's p."}, "notes": ["Our DFT code projects the states on free atoms' orbitals, made orthogonal by Löwdin's method, and our own script averages over energy, so counts and shares are approximate.", "A shell's centre is the mean energy of the middle 80% of its filled states, over all its element's atoms, and its marks are the means around their 10% and 90% points. Its count includes its share of the bonds, so a formally empty shell has one too.", "What a shell has below the lowest energy that is counted, as in the 2s bands of N, O and F, is left out, so its count can be short.", "Energies are from the valence-band top, and states are counted down to −12 eV, or −17 for Ba 5p. A shell may have gaps between its marks, so its centre is a mean and needn't be a level. Weight in a distant band can pull a mark far out, and the centre too.", "The shares of the highest filled and the lowest empty state are means over any states that are degenerate with them. Those within 0.3 eV can differ, since a flatter band nearby can outweigh that state.", "The empty d shells of Ba and Ca are projected on for the shares, and not for the counts.", "The d shells of Ba and Ca are wide enough to take in part of the neighbours' states, so their weight in the filled states can be too high.", "These states are calculated without spin–orbit coupling, which would split Ba 5p.", "The remaining notes are on the crystal's structure and ground state.", "The gap of a halide in r²SCAN is typically 25 to 35% too narrow, by our tests."], "caution": "Some of these results are doubtful; see the notes after them.", "values": {"filled_shells": {"Ba 5p": {"electrons_per_atom": 5.9, "centre_eV": -8.2, "lower_mark_eV": -8.2, "upper_mark_eV": -7.1}, "F 2p": {"electrons_per_atom": 5.8, "centre_eV": -0.86, "lower_mark_eV": -1.8, "upper_mark_eV": -0.2}}, "shares_within_0.3_eV_of_the_valence_band_top_percent": {"F 2p": 97, "the rest": 2}, "shares_within_0.3_eV_of_the_conduction_band_bottom_percent": {"Ca 3d": 2, "F 2p": 1, "the rest": 96}, "shares_of_the_highest_filled_state_percent": {"F 2p": 95, "the rest": 5}, "shares_of_the_lowest_empty_state_percent": {"Ca 3d": 2, "the rest": 98}}, "structure": {"cell": {"a": 5.649, "c": 10.852}, "sites": [["Ba", "2b", 0, 0, 0], ["Ca", "2c", "1/3", "2/3", 0.25], ["Mg", "2d", "2/3", "1/3", 0.25], ["F", "12i", 0.0322, 0.3843, 0.6464]], "relaxed_in": "r²SCAN", "starting_structure": "a calculated one from the Alexandria database"}, "ground_state": {"method": "r²SCAN", "program": "our DFT code", "energy_above_hull_meV_per_atom": 76, "magnetic_order": "none"}, "notes_on_the_results": {"notes": ["The highest energy at which Ba 5p holds most of the states is −8.16 eV, and the next band begins 5.75 eV above that.", "The rest of the states lies in shells that aren't named, such as most elements' outer s, or in no orbital, as between the atoms. At the conduction-band bottom it is so large that the named shells are a poor description. Most metals' empty p shells aren't projected on, so their neighbours' counts and shares take in part of that weight."]}, "run_times": {"this_property": ["Our DFT code, r²SCAN single point with density of states, 2 runs (18 atoms, 75 k-points, 720-point k-mesh for the density of states): 16 to 17 s each on 16 vCPUs (AMD EPYC).", "Of these, the runs added for the analysis of the shells (methods run: r²SCAN) used 4.3 vCPU-minutes.", "Of these, the runs added for the analysis of the band edges (methods run: r²SCAN) used 4.5 vCPU-minutes.", "A calculation may also rest on runs that weren't added for it."]}}